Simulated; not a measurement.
{"formula": "K4Na2BiP", "space_group": "P-6m2", "property": "spin–orbit splittings at the band edges", "method": {"name": "r²SCAN with spin–orbit coupling", "program": "dft", "known_error": "In our tests on 11 semiconductors with no atom heavier than tellurium, r²SCAN's split-off energies were typically 5% under the measured ones (in Carrier and Wei, arXiv:cond-mat/0403409), while its gaps are usually too narrow, and its spin splittings have had only one test against measurement (Sakano et al., arXiv:1205.3005)."}, "notes": ["The bands, and so the gap, were made self-consistent with spin–orbit coupling, with no atom moved.", "The remaining notes are on the crystal's structure and ground state.", "Without spin–orbit coupling, the gap in r²SCAN+rVV10 of a compound of Pb, Bi or Po can be far wider than the real one, as it is in PbTe and Bi₂Te₃.", "With spin–orbit coupling a gap in r²SCAN+rVV10 is usually too narrow, so it needn't be nearer the real one than the gap without."], "structure": {"cell": {"a": 5.448, "c": 10.642}, "sites": [["K", "2g", 0, 0, 0.3453], ["K", "2h", "1/3", "2/3", 0.1775], ["Na", "1e", "2/3", "1/3", 0], ["Na", "1f", "2/3", "1/3", 0.5], ["Bi", "1a", 0, 0, 0], ["P", "1d", "1/3", "2/3", 0.5]], "relaxed_in": "r²SCAN+rVV10", "starting_structure": "a calculated one from the Open Quantum Materials Database"}, "values": {"r²SCAN_gap_without_the_coupling_eV": 0.44, "r²SCAN_gap_with_the_coupling_eV": 0.0}, "ground_state": {"method": "r²SCAN+rVV10", "program": "dft", "energy_above_hull_meV_per_atom": 22, "magnetic_order": "none"}, "notes_on_the_results": {"notes": ["With the coupling any gap is under 0.05 eV in this functional, so there are no band edges to tell of."]}, "run_times": {"this_property": ["r²SCAN single point, 2 runs (8 atoms): 13 s (75 k-points) and 22 s (196 k-points) on 4 vCPUs (Intel Xeon).", "r²SCAN single point with band energies, 2 runs (8 atoms, 108 k-points): 10 s (bands at 3 k-points) and 20 s (bands at 60 k-points) on 4 vCPUs (Intel Xeon).", "r²SCAN+SOC single point with band energies (8 atoms, 75 k-points, with a search for the band edges over many further k-points): 26 s on 16 vCPUs (Intel Xeon).", "Together these used 11 vCPU-minutes."]}}